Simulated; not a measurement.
{"formula": "LuN", "space_group": "Fm-3m", "property": "relaxed structure and ground state", "method": {"name": "SCAN", "program": "VASP 6.6.1", "in_general": "The crystal is relaxed with density functional theory in VASP, a plane-wave PAW code, using SCAN, a meta-GGA functional, with spin. DFT starts from a learned potential's guess (PET-MAD or PET-OMat) where that lies near the starting structure, and from the starting structure too where the guess goes far. A few collinear magnetic orders are tried wherever a moment survives, and the relaxation keeps the starting symmetry unless such an order lowers it. All this is at 0 K, for perfectly ordered crystals, without zero-point energy, spin–orbit coupling, a Hubbard U or long-range dispersion forces. VASP gives the energies, forces and stresses, and our own optimiser moves the atoms and the cell, with the stress corrected for the finite cutoff."}, "structure": {"cell": {"a": 4.73}, "sites": [["Lu", "4a", 0, 0, 0], ["N", "4b", 0.5, 0.5, 0.5]], "relaxed_in": "SCAN", "starting_structure": "a measured one from the Crystallography Open Database", "before_relaxation": {"space_group": "Fm-3m", "cell": {"a": 4.766}, "sites": [["Lu", "4a", 0, 0, 0], ["N", "4b", 0.5, 0.5, 0.5]]}}, "values": {"volume_Å3_per_atom": 13.23, "density_g_per_cm3": 11.86, "formation_energy_eV_per_atom": -2.041, "band_gap_eV": 0.15, "least_direct_gap_eV": 0.81, "magnetic_order": "none"}, "measured": ["Measured at an unlisted temperature: a = 4.766 Å (Wyckoff, Crystal Structures, volume 1, 1963; COD 9008670). The relaxed volume is 2.2% smaller."], "notes_on_the_results": {"notes": ["Relaxed LuN: space group Fm-3m, 2 atoms in the primitive cell, 13.23 Å³ per atom, 11.86 g/cm³", "Neighbours: Lu has 6 N at 2.37 Å and 12 Lu at 3.34 Å [LuN₆ octahedron]. N has 6 Lu at 2.37 Å.", "Formation energy: −2.041 eV per atom, from hcp Lu (space group P6_3/mmc, ferromagnetic in SCAN, unlike the real metal) and N₂ molecules.", "Magnetism: no moments survive from a start with parallel spins.", "Band gap (SCAN): 0.15 eV, indirect, from Γ to X. The least direct gap is 0.81 eV, at X."]}, "run_times": {"this_calculation": ["VASP, SCAN single point, 3 runs (2 atoms): from 32 s (6×6×6 k-mesh, spin-polarised, light settings) to 49 s (12×12×12 k-mesh) on 4 vCPUs (Intel Xeon), summing to 2.0 min.", "The learned potential PET-OMat, finite-difference Hessian to precondition DFT's relaxation (2 atoms): 8 s on 4 vCPUs (Intel Xeon).", "VASP, SCAN relaxation (2 atoms, 12×12×12 k-mesh, 3 steps): 2.3 min on 4 vCPUs (Intel Xeon).", "VASP, SCAN single point with band energies (2 atoms, 9×9×9 k-mesh, bands at 151 k-points): 90 s on 4 vCPUs (Intel Xeon).", "Together these used 24 vCPU-minutes."]}}